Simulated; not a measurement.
{"series": "Guests making the same hops into vacancies of amorphous Zr₄₁Si₁₁N₄₈, in which only the guest changes", "guest": "Ta", "host": "amorphous Zr₄₁Si₁₁N₄₈", "what": "One Ta atom on a site of Zr, hopping into a vacancy of that site's element beside it. A real glass needn't diffuse by vacancies, which can close up, above all when it's warm.", "method": "Plane-wave PAW DFT in our DFT code, in neutral cells at the host's own lattice, with a Gaussian smearing of 0.1 eV and no vibrational terms. r²SCAN relaxed the atoms to about 0.025 eV/Å, and ran climbing-image elastic bands to 0.06, at the one k-point (¼, ¼, ¼) and without the program's default test that a top has only one unstable direction. Its energies are single points with a search for lower electronic states, on a shifted 2×2×2 mesh, with a smooth cutoff centred on 510 eV, and are extrapolated to no smearing. PBEsol and RPBE have the same structures, scaled to the host's volume in that functional, with no relaxation or search of their own, so a very low barrier can come out negative. They start from r²SCAN's state, or for a foreign guest from V to Ni afresh, with a moment on it.", "search": "The learned potential PET-MAD-S 1.6 tried 24 random vacancies, each with up to three of its nearest like atoms. 19 stayed open at both ends of a hop with a barrier, and each took its easiest such hop. r²SCAN ran 11 of them for the host's own atom, and these are among those that it confirmed. So they aren't a fair sample of all its sites, and probably favour that atom over a guest. A guest starts from that atom's band. The potential also relaxed three bowed paths for it, and r²SCAN ran the lowest that went another way, if that was about as low. Other neighbours' hops, and the vacancy's way back round the guest, weren't tried.", "definitions": "The substitution energy is that of exchanging a host atom for the guest, with both elements as reservoirs. It and the binding count from any lower state to which the host relaxed once its atom was put back (host_settled_by_eV). A vacancy's formation energy is against its own element too. The binding is positive where the guest makes the vacancy cheaper to form. The barrier is the path's top over its start. The activation over the host's own atom is the guest's barrier, less that atom's on the same hop and less the binding. An element's reference is its crystal, relaxed in each functional: body-centred cubic Ta; hexagonal close-packed Zr. A rate is (kT/h) exp(−barrier/kT), with that prefactor assumed, for a guest that is already at the start. It ignores the hop back, and so is no rate of diffusion. Neighbours lie within 0.45 Å of the sum of the two covalent radii. Charges and volumes are Bader's, and are null where the program warned of unstable basins at or beside the guest, and for Be, whose charges proved erratic. Moments are Hirshfeld's, and in a host that is otherwise no magnet a small one on the cell alone may be an artefact. atoms_near lists those within 3.6 Å of the guest, by their x, y and z from it in Å. band is at the one k-point, and gives each image's distance of the guest from its start in Å, and its energy in eV. Of the other bands, an unfinished one was usually stopped as too high, so its top is no saddle, and one to no well ends under 0.05 eV below its top. band's_warnings are the program's own codes. estimated_change_at_a_relaxed_volume_eV comes from the pressures and the bulk modulus, and isn't included in any value.", "lab_check": "This sort of host hasn't been checked. In metallic glasses, changes between guests in the main method's mean activation over the host's own atom missed those in measured activation energies of diffusion by 105% of their size.", "known_errors": "Sites differ, and one guest's barriers in one host scatter by a median 60% of their mean. A missed path leaves a barrier too high. Twice as many bowed paths from another seed moved 48 barriers by a mean of 0.000 eV (0.0% of their mean size). Going from the one k-point to the mesh moved 1309 barriers of voids and vacancies by a mean of 0.05 eV (5% of their mean size), and a 3×3×3 mesh then moved 16 voids' barriers by a mean of 0.02 eV (1% of their mean size). VASP's r²SCAN, on the same structures, differed from 23 barriers by a mean of 0.005 eV (0.5% of their mean size). The test of a top's order left 13 voids' barriers unchanged, 12 of them in metallic glasses. Three more, in trial cells of nitrides, gave no comparison, as the repeat found a lower start. No larger cell was tried.", "the_host": {"cells": "3 periodic cells with no surface, chosen from four or five for a low energy and no strong Bragg peak, though so small a cell can be partly ordered or demixed. Learned potentials quenched them from the melt (NEP89, under 1 GPa, at about 100 and 500 K/ps; PET-MAD-S 1.6 at about 200 K/ps), with springs to keep hot anions from pairing. The learned PET-MAD-S 1.6 annealed each briefly and kept whichever of 430 or more local disturbances, swaps of unlike atoms among them, lowered it, and r²SCAN relaxed it to about zero stress. Such a glass can still settle further, and a deposited film can be more porous, less pure or crystalline.", "atoms_in_a_cell": {"N": 54, "Si": 12, "Zr": 46}, "in_r²SCAN_without_spin": {"density_g_cm3": 5.44, "one_cell's_rough_bulk_modulus_GPa": 140, "states_at_the_Fermi_level_per_eV_and_atom": 0.15}}, "over_the_hops": {"on_Zr_sites": {"substitution_energy_eV": {"count": 4, "mean": {"r²SCAN": 1.11, "PBEsol": 0.97, "RPBE": 0.98}, "r²SCAN's_range": [0.74, 1.47], "r²SCAN's_standard_error": 0.15, "methods'_agreement_beyond_0.05_eV": {"on_each_member's_sign": {"agree": 4, "disagree": 0}, "on_each_pair's_order": {"agree": 6, "disagree": 0}}}, "binding_to_the_vacancy_eV": {"count": 4, "mean": {"r²SCAN": 0.02, "PBEsol": -0.03, "RPBE": 0.02}, "r²SCAN's_range": [-0.18, 0.47], "r²SCAN's_standard_error": 0.15, "methods'_agreement_beyond_0.05_eV": {"on_each_member's_sign": {"agree": 4, "disagree": 0}, "on_each_pair's_order": {"agree": 4, "disagree": 1, "too_close_to_tell": 1}}}, "barrier_eV": {"count": 4, "mean": {"r²SCAN": 2.25, "PBEsol": 2.33, "RPBE": 2.09}, "r²SCAN's_range": [0.59, 3.31], "r²SCAN's_standard_error": 0.58, "methods'_agreement_beyond_0.05_eV": {"on_each_member's_sign": {"agree": 4, "disagree": 0}, "on_each_pair's_order": {"agree": 6, "disagree": 0}}}, "activation_over_the_host's_own_atom_eV": {"count": 4, "mean": {"r²SCAN": 0.26, "PBEsol": 0.32, "RPBE": 0.24}, "r²SCAN's_range": [0.0, 0.58], "r²SCAN's_standard_error": 0.13, "methods'_agreement_beyond_0.05_eV": {"on_each_member's_sign": {"agree": 3, "disagree": 0, "too_close_to_tell": 1}, "on_each_pair's_order": {"agree": 5, "disagree": 0, "too_close_to_tell": 1}}}}}, "hops": [{"hop": 1, "cell": 1, "between_sites_of": "Zr", "barrier_eV": {"r²SCAN": 2.64, "PBEsol": 2.85, "RPBE": 2.52}, "end_over_start_eV": {"r²SCAN": 1.5, "PBEsol": 1.8, "RPBE": 1.56}, "substitution_energy_eV": {"r²SCAN": 1.17, "PBEsol": 1.04, "RPBE": 1.03}, "binding_to_the_vacancy_eV": {"r²SCAN": -0.08, "PBEsol": -0.1, "RPBE": -0.1}, "activation_over_the_host's_own_atom_eV": {"r²SCAN": 0.11, "PBEsol": 0.17, "RPBE": 0.11}, "barrier_of_the_host's_own_atom_eV": {"r²SCAN": 2.61, "PBEsol": 2.78, "RPBE": 2.51}, "vacancy's_formation_energy_with_no_guest_eV": {"r²SCAN": 1.91, "PBEsol": 2.04, "RPBE": 1.53}, "log10_of_the_hop's_rate_per_s": {"100 °C": {"r²SCAN": -22.8, "PBEsol": -25.7, "RPBE": -21.2, "spread": 4.5}, "400 °C": {"r²SCAN": -6.6, "PBEsol": -8.2, "RPBE": -5.7, "spread": 2.5}}, "in_r²SCAN": {"with_no_vacancy": {"distance_from_the_site_Å": 0.1, "neighbours": {"N": {"count": 4, "shortest_Å": 2.0, "mean_Å": 2.14}, "Si": {"count": 1, "shortest_Å": 2.47, "mean_Å": 2.47}, "Zr": {"count": 9, "shortest_Å": 3.07, "mean_Å": 3.39}}, "charge_e": 1.87, "volume_Å³": 13.7, "moment_μB": 0.0}, "at_the_start": {"neighbours": {"N": {"count": 4, "shortest_Å": 1.98, "mean_Å": 2.12}, "Si": {"count": 1, "shortest_Å": 2.49, "mean_Å": 2.49}, "Zr": {"count": 8, "shortest_Å": 3.13, "mean_Å": 3.42}}, "charge_e": 2.01, "volume_Å³": 13.7, "moment_μB": 0.0, "atoms_near": "N 1.28 1.32 -0.74; N -0.26 -0.59 1.91; N 1.31 -1.67 -0.17; N -1.77 1.49 0.44; Si -1.73 -1.34 -1.19; Zr 0.34 -2.75 1.46; Zr -1.36 1.40 2.49; Zr -0.72 0.11 -3.34; Zr 0.33 -2.96 -1.70; Zr -3.08 1.14 -1.19; Zr -2.46 -1.51 1.99; Zr 2.59 2.43 0.54"}, "at_the_top": {"neighbours": {"N": {"count": 2, "shortest_Å": 1.95, "mean_Å": 1.98}, "Si": {"count": 2, "shortest_Å": 2.81, "mean_Å": 2.84}, "Zr": {"count": 6, "shortest_Å": 3.01, "mean_Å": 3.31}}, "charge_e": 1.18, "volume_Å³": 21.4, "moment_μB": 0.0, "atoms_near": "N 1.87 -0.06 -0.54; N -1.75 -0.33 0.92; Si 0.16 2.15 1.80; Si -0.85 -2.69 -0.52; Zr -2.78 -0.61 -0.97; Zr -0.85 -0.38 2.90; Zr -0.31 -1.56 -2.92; N 0.17 -2.26 2.44; Zr -2.61 1.70 1.22; Zr 3.18 0.66 0.91"}, "moving_most_across_the_top": "the guest", "at_the_end": {"neighbours": {"N": {"count": 3, "shortest_Å": 1.89, "mean_Å": 2.02}, "Si": {"count": 2, "shortest_Å": 2.75, "mean_Å": 2.83}, "Zr": {"count": 8, "shortest_Å": 3.24, "mean_Å": 3.46}}, "charge_e": 1.55, "volume_Å³": 17.7, "moment_μB": 0.0}, "jump_Å": 2.74, "neighbours_left_behind": 6, "other_atoms_that_moved_over_1_Å": [], "band": [[0.0, 0.0], [0.3, 0.09], [0.7, 0.59], [1.2, 1.87], [1.8, 2.67], [2.5, 2.33], [2.8, 1.78], [2.7, 1.56]], "moved_with_spin": false, "rise_in_the_cell's_pressure_from_start_to_top_GPa": 0.72, "estimated_change_at_a_relaxed_volume_eV": {"barrier": 0.03}}}, {"hop": 2, "cell": 2, "between_sites_of": "Zr", "barrier_eV": {"r²SCAN": 2.46, "PBEsol": 2.67, "RPBE": 2.14}, "end_over_start_eV": {"r²SCAN": 1.41, "PBEsol": 1.6, "RPBE": 1.27}, "substitution_energy_eV": {"r²SCAN": 0.74, "PBEsol": 0.58, "RPBE": 0.64}, "binding_to_the_vacancy_eV": {"r²SCAN": -0.18, "PBEsol": -0.17, "RPBE": -0.17}, "activation_over_the_host's_own_atom_eV": {"r²SCAN": 0.58, "PBEsol": 0.64, "RPBE": 0.53}, "barrier_of_the_host's_own_atom_eV": {"r²SCAN": 2.05, "PBEsol": 2.2, "RPBE": 1.78}, "vacancy's_formation_energy_with_no_guest_eV": {"r²SCAN": 2.21, "PBEsol": 2.77, "RPBE": 2.02}, "log10_of_the_hop's_rate_per_s": {"100 °C": {"r²SCAN": -20.3, "PBEsol": -23.2, "RPBE": -16.0, "spread": 7.2}, "400 °C": {"r²SCAN": -5.2, "PBEsol": -6.9, "RPBE": -2.9, "spread": 4.0}}, "in_r²SCAN": {"with_no_vacancy": {"distance_from_the_site_Å": 0.1, "neighbours": {"N": {"count": 5, "shortest_Å": 2.07, "mean_Å": 2.11}, "Si": {"count": 1, "shortest_Å": 2.93, "mean_Å": 2.93}, "Zr": {"count": 9, "shortest_Å": 3.02, "mean_Å": 3.31}}, "charge_e": 2.13, "volume_Å³": 11.5, "moment_μB": 0.0}, "at_the_start": {"neighbours": {"N": {"count": 5, "shortest_Å": 1.97, "mean_Å": 2.09}, "Si": {"count": 1, "shortest_Å": 2.89, "mean_Å": 2.89}, "Zr": {"count": 8, "shortest_Å": 3.08, "mean_Å": 3.35}}, "charge_e": 2.33, "volume_Å³": 11.2, "moment_μB": 0.0, "atoms_near": "N 0.72 -1.52 -1.03; N 1.76 0.50 0.97; N -0.39 -0.75 1.92; N -1.48 1.49 0.26; N 0.77 1.31 -1.58; Si -2.26 -1.08 -1.45; Zr -1.44 1.74 -2.09; Zr 2.75 1.26 -0.76; Zr -1.25 1.12 2.63; Zr 1.67 -1.46 2.20; Zr 0.98 -0.38 -3.02"}, "at_the_top": {"neighbours": {"N": {"count": 4, "shortest_Å": 1.9, "mean_Å": 2.2}, "Si": {"count": 1, "shortest_Å": 2.47, "mean_Å": 2.47}, "Zr": {"count": 7, "shortest_Å": 3.14, "mean_Å": 3.38}}, "charge_e": 2.05, "volume_Å³": 13.6, "moment_μB": 0.0, "atoms_near": "N 1.51 -0.61 -0.99; N 0.36 -0.09 1.93; N -0.70 2.02 0.21; Si -1.80 -0.06 -1.70; N -0.46 -2.74 -0.16; Zr -0.34 1.98 2.41; N 2.52 1.55 1.27; Zr 0.65 -2.48 -1.98; N 1.60 2.33 -1.76; Zr -0.61 2.56 -2.07; Zr -2.94 1.60 0.34; Zr 2.53 -0.35 2.23; Zr 1.76 0.51 -2.94"}, "moving_most_across_the_top": "the guest", "at_the_end": {"neighbours": {"N": {"count": 5, "shortest_Å": 1.97, "mean_Å": 2.08}, "Zr": {"count": 8, "shortest_Å": 2.99, "mean_Å": 3.33}}, "charge_e": 2.47, "volume_Å³": 11.3, "moment_μB": 0.0, "cell's_moment_μB": 0.6}, "jump_Å": 2.79, "neighbours_left_behind": 9, "other_atoms_that_moved_over_1_Å": [], "band": [[0.0, 0.0], [0.1, 0.48], [0.6, 1.57], [1.2, 2.43], [1.7, 1.95], [2.0, 1.58], [2.1, 1.45], [2.4, 1.95], [2.6, 1.61], [2.8, 1.47]], "band's_warnings": ["neb_end_point"], "moved_with_spin": false, "rise_in_the_cell's_pressure_from_start_to_top_GPa": 0.79, "estimated_change_at_a_relaxed_volume_eV": {"barrier": 0.05}}}, {"hop": 3, "cell": 2, "between_sites_of": "Zr", "barrier_eV": {"r²SCAN": 0.59, "PBEsol": 0.38, "RPBE": 0.6}, "end_over_start_eV": {"r²SCAN": -1.84, "PBEsol": -2.02, "RPBE": -1.42}, "substitution_energy_eV": {"r²SCAN": 1.05, "PBEsol": 0.95, "RPBE": 0.95}, "binding_to_the_vacancy_eV": {"r²SCAN": -0.15, "PBEsol": -0.34, "RPBE": -0.07}, "activation_over_the_host's_own_atom_eV": {"r²SCAN": 0.36, "PBEsol": 0.39, "RPBE": 0.22}, "barrier_of_the_host's_own_atom_eV": {"r²SCAN": 0.39, "PBEsol": 0.32, "RPBE": 0.45}, "vacancy's_formation_energy_with_no_guest_eV": {"r²SCAN": 4.47, "PBEsol": 4.95, "RPBE": 3.87}, "log10_of_the_hop's_rate_per_s": {"100 °C": {"r²SCAN": 4.9, "PBEsol": 7.8, "RPBE": 4.7, "spread": 3.1}, "400 °C": {"r²SCAN": 8.7, "PBEsol": 10.3, "RPBE": 8.6, "spread": 1.7}}, "in_r²SCAN": {"with_no_vacancy": {"distance_from_the_site_Å": 0.1, "neighbours": {"N": {"count": 5, "shortest_Å": 1.96, "mean_Å": 2.1}, "Zr": {"count": 9, "shortest_Å": 2.98, "mean_Å": 3.26}}, "charge_e": 2.23, "volume_Å³": 11.7, "moment_μB": 0.0}, "at_the_start": {"neighbours": {"N": {"count": 4, "shortest_Å": 1.89, "mean_Å": 1.98}, "Zr": {"count": 7, "shortest_Å": 3.07, "mean_Å": 3.23}}, "charge_e": 2.3, "volume_Å³": 12.5, "moment_μB": 0.0, "atoms_near": "N -0.66 -0.68 1.64; N 1.90 -0.42 0.28; N -0.24 -1.17 -1.64; N 0.07 1.93 0.66; Zr -0.54 1.32 2.72; N 1.29 1.62 -2.35; Zr 1.41 -2.11 1.88; Zr 2.25 1.87 1.20; Zr -2.32 -0.89 -2.06; Zr 2.00 -2.23 -1.30; N 0.82 -3.20 0.08; Zr 0.47 3.10 -1.17; Zr 0.54 -0.08 -3.34"}, "at_the_top": {"neighbours": {"N": {"count": 5, "shortest_Å": 1.91, "mean_Å": 2.18}, "Zr": {"count": 7, "shortest_Å": 2.95, "mean_Å": 3.32}}, "charge_e": 2.28, "volume_Å³": 13.3, "moment_μB": 0.0, "atoms_near": "N -0.79 -0.12 1.73; N 1.91 0.22 0.42; N -0.48 -0.79 -1.83; N 0.57 -2.09 0.16; N 0.06 2.68 0.77; Zr 1.45 -1.47 2.11; Zr 2.22 -1.74 -1.20; Zr -2.51 -0.03 -2.15; Zr -0.61 1.89 2.65; Zr 0.49 0.54 -3.27; N 2.35 -0.13 -2.48; Zr 2.13 2.40 1.21; N 1.30 2.24 -2.32"}, "moving_most_across_the_top": "N, 2.8 Å from the guest", "at_the_end": {"neighbours": {"N": {"count": 6, "shortest_Å": 2.0, "mean_Å": 2.19}, "Zr": {"count": 9, "shortest_Å": 3.09, "mean_Å": 3.42}}, "charge_e": 2.56, "volume_Å³": 11.2, "moment_μB": 0.0}, "jump_Å": 2.47, "neighbours_left_behind": 6, "other_atoms_that_moved_over_1_Å": [], "band": [[0.0, 0.0], [0.1, 0.07], [0.2, 0.14], [0.6, 0.61], [1.0, 0.27], [1.2, 0.02], [1.5, 0.39], [1.9, 0.41], [2.2, -0.61], [2.4, -1.48], [2.5, -1.87]], "moved_with_spin": false, "rise_in_the_cell's_pressure_from_start_to_top_GPa": -0.9, "estimated_change_at_a_relaxed_volume_eV": {"barrier": 0.02}}}, {"hop": 4, "cell": 3, "between_sites_of": "Zr", "doubts": ["Some of these results are doubtful; see the notes after them."], "barrier_eV": {"r²SCAN": 3.31, "PBEsol": 3.41, "RPBE": 3.09}, "end_over_start_eV": {"r²SCAN": 0.29, "PBEsol": 0.36, "RPBE": 0.4}, "substitution_energy_eV": {"r²SCAN": 1.47, "PBEsol": 1.33, "RPBE": 1.31}, "binding_to_the_vacancy_eV": {"r²SCAN": 0.47, "PBEsol": 0.49, "RPBE": 0.43}, "activation_over_the_host's_own_atom_eV": {"r²SCAN": 0.0, "PBEsol": 0.09, "RPBE": 0.09}, "barrier_of_the_host's_own_atom_eV": {"r²SCAN": 2.83, "PBEsol": 2.83, "RPBE": 2.58}, "vacancy's_formation_energy_with_no_guest_eV": {"r²SCAN": 5.22, "PBEsol": 5.4, "RPBE": 4.23}, "log10_of_the_hop's_rate_per_s": {"100 °C": {"r²SCAN": -31.8, "PBEsol": -33.1, "RPBE": -28.8, "spread": 4.3}, "400 °C": {"r²SCAN": -11.6, "PBEsol": -12.4, "RPBE": -10.0, "spread": 2.4}}, "host_settled_by_eV": {"r²SCAN": 0.05}, "in_r²SCAN": {"with_no_vacancy": {"distance_from_the_site_Å": 0.0, "neighbours": {"N": {"count": 5, "shortest_Å": 1.9, "mean_Å": 2.07}, "Zr": {"count": 10, "shortest_Å": 3.19, "mean_Å": 3.59}}, "charge_e": 2.56, "volume_Å³": 11.8, "moment_μB": 0.0}, "at_the_start": {"neighbours": {"N": {"count": 5, "shortest_Å": 1.9, "mean_Å": 2.08}, "Zr": {"count": 9, "shortest_Å": 3.14, "mean_Å": 3.58}}, "charge_e": 2.51, "volume_Å³": 12.1, "moment_μB": 0.0, "atoms_near": "N 0.48 1.22 1.37; N 1.21 -1.35 0.63; N -1.71 -0.49 0.94; N 0.84 0.95 -1.66; N -1.45 -0.73 -1.90; Zr 1.33 -0.32 2.82; Zr -2.97 -1.05 -0.50; Zr -1.07 1.16 -3.05"}, "at_the_top": {"neighbours": {"N": {"count": 3, "shortest_Å": 1.86, "mean_Å": 1.92}, "Si": {"count": 1, "shortest_Å": 3.01, "mean_Å": 3.01}, "Zr": {"count": 5, "shortest_Å": 3.26, "mean_Å": 3.47}}, "charge_e": 2.03, "volume_Å³": 18.7, "moment_μB": 0.6, "cell's_moment_μB": 0.7, "moment's_size_in_each_method_μB": {"r²SCAN": 0.6, "PBEsol": 0.3, "RPBE": 0.6}, "atoms_near": "N 1.83 0.03 0.32; N -0.53 -1.79 0.00; N -1.17 1.59 -0.44; Si -2.78 0.89 -0.75; Zr -1.59 -2.31 -1.66; Zr 0.29 3.25 -0.43; N -3.38 0.51 0.83; N -3.09 -0.64 -1.60; N -1.21 -1.64 2.94; Zr 2.76 -1.67 1.54; N 0.56 1.19 3.34; Zr 3.16 1.38 1.01"}, "moving_most_across_the_top": "the guest", "at_the_end": {"neighbours": {"N": {"count": 6, "shortest_Å": 1.91, "mean_Å": 2.2}, "Si": {"count": 1, "shortest_Å": 3.01, "mean_Å": 3.01}, "Zr": {"count": 8, "shortest_Å": 3.23, "mean_Å": 3.65}}, "charge_e": 2.61, "volume_Å³": 11.0, "moment_μB": 0.0, "cell's_moment_μB": 0.5}, "jump_Å": 3.19, "neighbours_left_behind": 8, "other_atoms_that_moved_over_1_Å": ["N 1.0"], "band": [[0.0, 0.0], [0.1, 0.25], [0.1, 0.5], [0.4, 1.15], [1.1, 1.27], [1.1, 1.57], [1.2, 1.64], [1.6, 2.61], [2.2, 3.41], [3.1, 0.63], [3.2, 0.33]], "moved_with_spin": false, "rise_in_the_cell's_pressure_from_start_to_top_GPa": 0.7, "estimated_change_at_a_relaxed_volume_eV": {"barrier": -0.07}}, "notes_on_the_results": {"doubts": ["The single points' electronic states put r²SCAN's barrier about 0.1 eV lower than those in which the atoms were moved."]}}], "run_times": ["r²SCAN relaxations and elastic bands in our DFT code, for a hop into a vacancy, 4 runs (111 atoms): 23 to 46 s each on one H200.", "searches for lower electronic states, and single points in r²SCAN, PBEsol and RPBE, in our DFT code, 7 runs (111 to 112 atoms): 25 to 129 s each on one H200.", "a search for paths on the learned potential PET-MAD-S 1.6, 4 runs (111 atoms): 835 to 939 s each on 4 vCPUs (AMD EPYC).", "r²SCAN relaxations and elastic bands in our DFT code, for a hop into a vacancy, 4 runs (111 atoms): 28 to 35 s each on one H100.", "searches for lower electronic states, and single points in r²SCAN, PBEsol and RPBE, in our DFT code, 9 runs (111 to 112 atoms): 26 to 101 s each on one H100.", "r²SCAN relaxations in our DFT code, of a guest on the host's site, 4 runs (112 atoms): 96 to 255 s each on 8 vCPUs (AMD EPYC 9755).", "r²SCAN relaxation of an element's crystal in our DFT code, 2 runs (1 to 2 atoms): 11 to 12 s each on 8 vCPUs (AMD EPYC).", "PBEsol relaxation of an element's crystal in our DFT code, 2 runs (1 to 2 atoms): 8 s each on 8 vCPUs (AMD EPYC).", "RPBE relaxation of an element's crystal in our DFT code, 2 runs (1 to 2 atoms): 9 s each on 8 vCPUs (AMD EPYC)."]}